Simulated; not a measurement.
{"formula": "Ca3SbAs", "space_group": "Pmmn", "property": "effective masses", "method": {"name": "r²SCAN+rVV10 without spin–orbit coupling or phonons, as the bare bands' conductivity masses, averaged over each edge's carriers at 300 K", "program": "The DFT code and BoltzTraP2 26.3.1", "known_error": "In our tests against HSE06 with spin–orbit coupling, r²SCAN's mean masses were 8% off for the electrons of 12 semiconductors and 13% off for the holes of nine, which were mostly too light."}, "notes": ["A carrier's mass is the harmonic mean over directions.", "The distance to the next band is the least at one k-point, among the states within 0.1 eV of the edge.", "Spin–orbit coupling on its heavy atoms can change the masses markedly.", "The remaining notes are on the crystal's structure and ground state.", "Without spin–orbit coupling, a narrow gap in r²SCAN+rVV10 of a compound of Sb, Te, Hg or Tl can be too wide as well as too narrow."], "structure": {"origin_choice": 2, "cell": {"a": 4.525, "b": 7.194, "c": 9.097}, "sites": [["Ca", "2a", 0.25, 0.25, 0.0707], ["Ca", "4e", 0.25, 0.0124, 0.6632], ["Sb", "2b", 0.25, 0.75, 0.1505], ["As", "2a", 0.25, 0.25, 0.3941]], "relaxed_in": "r²SCAN+rVV10", "starting_structure": "a calculated one from the Alexandria database"}, "values": {"electron_mass_mₑ": 0.5, "electron_masses_by_direction_mₑ": {"along a": 0.31, "along c": 0.54, "along b": 0.99}, "electron_density_of_states_mass_mₑ": 0.54, "effective_density_of_conduction_states_at_300_K_per_cm3": 1e+19, "conduction_bottom_at": "Γ", "distance_to_the_next_conduction_band_eV": 0.67, "hole_mass_mₑ": 0.53, "hole_masses_by_direction_mₑ": {"along b": 0.22, "along c": 1.7, "along a": 1.9}, "hole_density_of_states_mass_mₑ": 0.8, "effective_density_of_valence_states_at_300_K_per_cm3": 1.8e+19, "valence_top_at": "Γ", "distance_to_the_next_valence_band_eV": 0.25}, "ground_state": {"method": "r²SCAN+rVV10", "program": "dft", "energy_above_hull_meV_per_atom": 6, "magnetic_order": "none"}, "run_times": {"this_property": ["r²SCAN+rVV10 single point with band energies (10 atoms, 36 k-points, bands at 45 k-points): 15 s on 4 vCPUs (AMD EPYC).", "r²SCAN+rVV10 single point with band energies, 5 runs (10 atoms, 36 k-points): from 11 s (bands at 212 k-points) to 15 s (bands at 320 k-points) on 16 vCPUs (AMD EPYC), summing to 67 s.", "BoltzTraP2, band interpolation and Boltzmann transport (10 atoms, 6 bands, 697 irreducible k-points): 14 s on 4 vCPUs (AMD EPYC).", "Together these used 20 vCPU-minutes."]}}